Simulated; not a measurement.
{"property": "how strain changes a hop's barrier", "host": "zinc-blende AlAs", "formula": "AlAs", "defect": "Ge on a site of Al paired with a vacancy of Al", "symbol": "Ge_Al–v_Al", "method": "Plane-wave PAW DFT, in a supercell of 256 sites with one k-point away from Γ, Gaussian smearing of 0.01 eV and no symmetry, at 0 K and without vibrations, dispersion or spin–orbit coupling. The starts are the lowest form and the highest saddle of the lowest path for long-range travel that a search with elastic bands had found in r²SCAN, without strain and with an older build. That path keeps the vacancy within 5.6 Å of the guest. r²SCAN relaxed the atoms to 0.005 eV/Å without strain, and to 0.01 at each strain of the series. The saddle, to twice those forces, came from a minimum-mode search that tested its curvature and order once but not its ends, and was mostly followed by relaxations across that mode and our own Newton steps along it. HSE06, PBEsol and DD-r²SCAN each moved the atoms again, without strain. Each method has its own lattice and elastic constants, and its cutoff's middle is 450 eV in r²SCAN, 390 eV in HSE06, 390 eV in PBEsol and 450 eV in DD-r²SCAN. DD-r²SCAN is a dielectric-dependent global hybrid on r²SCAN, whose 12.1% of exact exchange is the inverse of r²SCAN's optical permittivity. Each relaxed cell was searched for lower electronic states. A strained one starts from the unstrained structure and magnetic order, so another form may come lower under strain. Dipoles come from the stress less the perfect supercell's, averaged over the defect's own symmetry. Charged formation energies have Kumagai and Oba's correction, with r²SCAN's static permittivity and its slope in the strain. Their dipoles take the band edge's own slope, in place of the program's estimated offset. A barrier is a plain difference of energies.", "known_error": "This kind missed its check against measurements. The main methods missed five measured migration volumes, all small, by 93% of their mean size on average. Only one was in a host with a gap, germanium, where r²SCAN has the right sign but over twice the size. No saddle's anisotropy was checked. A migration volume can depend on the supercell's size, mostly in oxides and Ge. In r²SCAN a larger supercell changed 13 of 77 migration volumes by over 10% and 0.5 Å³, with a median of 19% among those. Ten of them were among the 32 in oxides, and two among the five in Ge.", "definitions": "Strain and stress are positive in tension. The conventional cell's a lies along x and its b in the plane of x and y, and tensors are listed as xx, yy, zz, yz, xz and xy. The elastic dipole is minus the formation energy's slope in the strain, with the atoms' chemical potentials fixed. The relaxation volume is that energy's slope in the pressure, where 1 Å³ is 6.24 meV/GPa. It's the crystal's change of volume at a fixed number of sites. An atom's listed neighbours are only its nearest, and may leave out bonds that are over about a tenth longer. So these volumes and the series leave out the new site that a vacancy's atom may take elsewhere, which its formation volume and enthalpy would include. A charged defect's values depend on where its electrons go, and have the Fermi level tied to the valence band's top unless they name the conduction band. Where a strain splits either edge, dipoles and slopes take its mean. The barrier is the saddle's energy over the lowest form's, which needn't lie beside it, and leaves out the defect's formation. The migration dipole is the saddle's less the mean over the lowest form's orientations, and a positive migration volume means that pressure raises the barrier. Under biaxial strain the crystal is a film on the named plane with a free face, and under uniaxial stress a bar along the named direction with free sides, both by linear elasticity. Slopes are for the printed orientation under each equivalent plane or direction. The series takes at each sign the one that lowers the energy most, as if the defect could turn, and does so for the form and the saddle separately, so it gives the easiest copy of this hop, which needn't be enough for long-range travel. The barrier's slopes hold only while a strain splits the lowest form's orientations by less than kT.", "notes": ["This charge needn't be the stable one at a given Fermi level.", "PBEsol has no value for the saddle, since an atom moved 0.37 Å from r²SCAN's structure."], "host_crystal": {"space_group": "F-43m", "a_b_c_Å": {"r²SCAN": [5.679, 5.679, 5.679], "HSE06": [5.683, 5.683, 5.683], "PBEsol": [5.674, 5.674, 5.674], "DD-r²SCAN": [5.668, 5.668, 5.668]}, "volume_per_atom_Å3": {"r²SCAN": 22.89, "HSE06": 22.94, "PBEsol": 22.84, "DD-r²SCAN": 22.76}, "bulk_modulus_GPa": {"r²SCAN": 76, "HSE06": 76, "PBEsol": 72, "DD-r²SCAN": 78}, "elastic_constants_in_r²SCAN_GPa": {"C11": 116, "C12": 55, "C44": 58}, "band_gap_eV": {"r²SCAN": 1.81, "HSE06": 2.09, "PBEsol": 1.34, "DD-r²SCAN": 2.34}, "gap_under_pressure_meV_per_GPa": {"r²SCAN": -19.6, "HSE06": -21.4, "PBEsol": -23.3, "DD-r²SCAN": -18.2}}, "lowest_form": {"charge": -2, "net_spin_μB": 0, "structure_in_r²SCAN": {"point_group_within_0.04_Å": "m", "in_words": "One Ge has 4 As at 2.42 to 2.49 Å, and lies on a site of Al, which in the perfect crystal has 4 neighbours at a mean 2.46 Å. A site of Al, which in the perfect crystal has 4 neighbours at a mean 2.46 Å, is empty, with 4 As at 2.21 to 2.24 Å from its middle.", "nearest_atoms_Å": ["Ge 1.39 -1.39 0.04", "As -0.10 0.10 1.22", "As -2.68 2.68 1.27", "As -2.70 0.10 -1.33", "As -0.10 2.70 -1.33", "As 2.83 -0.03 -1.45", "As 0.03 -2.83 -1.45", "As 2.88 -2.88 1.37"]}, "Bader_charges_and_volumes_in_r²SCAN": "Ge +0.52 e and 19.5 Å³; the perfect host's Al +2.11 e and 7.2 Å³; the perfect host's As -2.11 e and 38.6 Å³", "elastic_dipole_eV": {"r²SCAN": [-5.0, -5.0, -5.4, 0.2, -0.2, -0.1], "HSE06": [-5.7, -5.7, -6.0, 0.2, -0.2, -0.1], "PBEsol": [-7.6, -7.6, -7.6, 0.3, -0.3, 0.1], "DD-r²SCAN": [-5.1, -5.1, -5.5, 0.2, -0.2, -0.2]}, "relaxation_volume_Å3": {"r²SCAN": -10.9, "HSE06": -12.2, "PBEsol": -16.8, "DD-r²SCAN": -10.6}, "relaxation_volume_with_the_Fermi_level_at_the_conduction_band_Å3": {"r²SCAN": -4.6, "HSE06": -5.4, "PBEsol": -9.4, "DD-r²SCAN": -4.8}}, "saddle": {"charge": -2, "net_spin_μB": 0, "structure_in_r²SCAN": {"point_group_within_0.04_Å": "m", "in_words": "One Ge lies between the sites, with 1 As at 2.37 Å and 2 As at 2.73 Å. A site of Al, which in the perfect crystal has 4 neighbours at a mean 2.46 Å, is empty, with 1 As at 2.19 Å, 2 As at 2.45 Å and 1 As at 3.04 Å from its middle. A site of Al, which in the perfect crystal has 4 neighbours at a mean 2.46 Å, is empty, with 4 As at 2.22 to 2.38 Å from its middle. The host's other largest moves are As by 0.59 Å.", "nearest_atoms_Å": ["Ge 0.08 -0.08 -0.40", "As 2.63 -2.63 1.49", "As -0.42 0.42 1.86", "As -2.79 2.79 1.50", "As -2.67 -0.02 -1.22", "As 0.02 2.67 -1.22", "As 2.67 0.11 -1.25", "As -0.11 -2.67 -1.25"]}, "Bader_charges_and_volumes_in_r²SCAN": "Ge +0.56 e and 19.4 Å³", "elastic_dipole_eV": {"r²SCAN": [-7.2, -7.2, -0.1, 1.2, -1.2, 1.0], "HSE06": [-8.4, -8.4, -1.0, 1.0, -1.0, 0.7], "DD-r²SCAN": [-7.8, -7.8, -0.3, 1.0, -1.0, 0.8]}, "relaxation_volume_Å3": {"r²SCAN": -10.3, "HSE06": -12.6, "DD-r²SCAN": -10.8}, "relaxation_volume_with_the_Fermi_level_at_the_conduction_band_Å3": {"r²SCAN": -4.0, "HSE06": -5.7, "DD-r²SCAN": -5.0}}, "hop": {"largest_moves_between_its_ends": "Ge by (-2.7, 2.7, 0.0) Å", "barrier_eV": {"r²SCAN": 2.1, "HSE06": 2.19, "DD-r²SCAN": 2.24}, "migration_dipole_eV": {"r²SCAN": [-2.1, -2.1, 5.1, 1.2, -1.2, 1.0], "HSE06": [-2.6, -2.6, 4.8, 1.0, -1.0, 0.7], "DD-r²SCAN": [-2.6, -2.6, 4.9, 1.0, -1.0, 0.8]}, "migration_volume_Å3": {"r²SCAN": 0.7, "HSE06": -0.3, "DD-r²SCAN": -0.2}, "slopes_of_the_barrier": {"meV_per_%_of_biaxial_strain": {"(0 0 1)": {"r²SCAN": 89, "HSE06": 98, "DD-r²SCAN": 99}, "(0 1 0), (1 0 0)": {"r²SCAN": -49, "HSE06": -46, "DD-r²SCAN": -48}}, "meV_per_%_of_strain_under_uniaxial_stress": {"[1 1 0]": {"r²SCAN": 34, "HSE06": 41, "DD-r²SCAN": 41}, "[1 -1 0]": {"r²SCAN": 54, "HSE06": 55, "DD-r²SCAN": 56}, "[1 0 -1], [0 1 1]": {"r²SCAN": -36, "HSE06": -33, "DD-r²SCAN": -33}, "[0 1 -1], [1 0 1]": {"r²SCAN": -12, "HSE06": -12, "DD-r²SCAN": -14}}}, "classical_rates_with_an_assumed_prefactor_of_1e13_per_s": {"at_400_°C": {"log10_of_hops_per_s": {"r²SCAN": -2.7, "HSE06": -3.4, "DD-r²SCAN": -3.8}, "factor_at_1_GPa_of_pressure": {"r²SCAN": 0.93, "HSE06": 1.0, "DD-r²SCAN": 1.0}, "range_of_the_methods_in_decades": 1.1}}}, "agreement_of_the_methods": "Each of the defect's volumes and slopes has 3 to 4 methods. Of the 11 that aren't close to zero, they differ on the sign of 1 (the migration volume), and their range is a median 18% of the largest size.", "series_in_r²SCAN": {"hydrostatic_pressure": {"volume_change_%": [-1.5, 0.0, 1.5], "pressure_GPa": [1.17, 0.0, -1.1], "lowest_form": {"mean_distance_from_Ge_to_its_4_nearest_As_Å": [2.457, 2.468, 2.478], "mean_distance_from_an_empty_site_of_Al_to_its_neighbours_Å": [2.201, 2.236, 2.272]}, "saddle": {"mean_distance_from_Ge_to_its_1_nearest_As_Å": [2.359, 2.369, 2.381], "mean_distance_from_an_empty_site_of_Al_to_its_neighbours_Å": [2.397, 2.424, 2.451]}, "barrier_eV": [2.102, 2.099, 2.093]}, "biaxial_strain_on_(0 0 1)_unless_another_is_named": {"strain_%": [-2.0, -1.0, 0.0, 1.0, 2.0], "stress_GPa": [-2.55, -1.23, 0.0, 1.15, 2.24], "volume_change_per_unit_strain": 1.05, "lowest_form": {"plane": ["(0 1 0)", "(0 1 0)", null, "(0 0 1)", "(0 0 1)"], "mean_distance_from_Ge_to_its_4_nearest_As_Å": [2.45, 2.459, 2.468, 2.473, 2.478], "mean_distance_from_an_empty_site_of_Al_to_its_neighbours_Å": [2.194, 2.214, 2.236, 2.264, 2.293]}, "saddle": {"plane": ["(0 0 1)", "(0 0 1)", null, "(0 1 0)", "(0 1 0)"], "mean_distance_from_Ge_to_its_1_nearest_As_Å": [2.387, 2.376, 2.369, 2.383, 2.399], "mean_distance_from_an_empty_site_of_Al_to_its_neighbours_Å": [2.386, 2.404, 2.424, 2.443, 2.466]}, "barrier_eV": [1.908, 2.008, 2.099, 2.041, 1.96]}, "uniaxial_stress_along_[1 1 0]_unless_another_is_named": {"strain_%": [-1.0, 0.0, 1.0], "stress_GPa": [-1.2, 0.0, 1.15], "volume_change_per_unit_strain": 0.52, "lowest_form": {"direction": ["[0 1 -1]", null, "[1 -1 0]"], "mean_distance_from_Ge_to_its_4_nearest_As_Å": [2.463, 2.468, 2.469], "mean_distance_from_an_empty_site_of_Al_to_its_neighbours_Å": [2.225, 2.236, 2.251]}, "saddle": {"direction": ["[1 -1 0]", null, "[1 0 -1]"], "mean_distance_from_Ge_to_its_1_nearest_As_Å": [2.379, 2.369, 2.387], "mean_distance_from_an_empty_site_of_Al_to_its_neighbours_Å": [2.412, 2.424, 2.432]}, "barrier_eV": [2.046, 2.099, 2.062]}}, "run_times": ["r²SCAN relaxation and search for lower states of the perfect supercell, in the DFT code (256 atoms): 180 s on 32 vCPUs (AMD EPYC).", "r²SCAN relaxation and search for lower states, in the DFT code (255 atoms): 256 s on 32 vCPUs (AMD EPYC).", "r²SCAN relaxations and searches for lower states under strain of the perfect supercell, in the DFT code, 6 runs (256 atoms): 357 to 1,077 s each on 32 vCPUs (AMD EPYC, Intel Xeon).", "r²SCAN relaxations and searches for lower states under strain, in the DFT code (255 atoms): 3,303 s on 32 vCPUs (Intel Xeon).", "r²SCAN saddle search and search for lower states, in the DFT code (255 atoms): 1,736 s on 32 vCPUs (AMD EPYC).", "r²SCAN saddle searches and searches for lower states under strain, in the DFT code (255 atoms): 5,872 s on 32 vCPUs (Intel Xeon).", "HSE06 relaxation and search for lower states of the perfect supercell, in the DFT code (256 atoms): 62 s on one H200.", "HSE06 relaxation and search for lower states, in the DFT code (255 atoms): 66 s on one H100.", "HSE06 saddle search and search for lower states, in the DFT code (255 atoms): 94 s on one H100.", "PBEsol relaxation and search for lower states of the perfect supercell, in the DFT code (256 atoms): 256 s on 16 vCPUs (AMD EPYC).", "PBEsol relaxation and search for lower states, in the DFT code (255 atoms): 498 s on 16 vCPUs (AMD EPYC 9755).", "PBEsol saddle search and search for lower states, in the DFT code (255 atoms): 3,526 s on 16 vCPUs (Intel Xeon).", "DD-r²SCAN relaxation and search for lower states of the perfect supercell, in the DFT code (256 atoms): 93 s on one H100.", "DD-r²SCAN relaxation and search for lower states, in the DFT code (255 atoms): 97 s on one H100.", "DD-r²SCAN saddle search and search for lower states, in the DFT code (255 atoms): 160 s on one H100."]}